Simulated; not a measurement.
{"material": "amorphous Co₇₇P₁₈B₅", "nominal_atomic_percent": {"B": 5.0, "Co": 77.0, "P": 18.0}, "how_its_cells_were_made": "The learned potential PET-OMat-S 1.0 cooled 4 melts of about 100 atoms (starting temperature 2500 to 2600 K) at 69 to 72 K/ps, with its pressure corrected to DFT's, to 45% of their starting temperature, and then to 300 K in a few ps. VASP, in r²SCAN at one k-point, with collinear spin from a ferromagnetic start, then relaxed each glass's atoms and volume at 0 K. So fast a quench leaves more disorder than a real glass has, and the composition may really crystallise or unmix.", "cell": "Number 2 of 4. One cell's values scatter about the glass's.", "atoms_in_the_cell": {"B": 5, "Co": 77, "P": 18}, "structure": {"method": "A learned potential's quench, relaxed in r²SCAN by VASP.", "cubic_cell_side_angstrom": 10.213, "positions_angstrom": {"B": [[2.93, 9.71, 0.78], [9.45, 8.94, 0.84], [4.3, 0.78, 0.37], [0.98, 7.3, 7.81], [9.43, 5.66, 5.63]], "Co": [[9.82, 6.15, 3.7], [7.31, 2.71, 0.66], [0.09, 5.36, 9.87], [5.13, 6.75, 8.94], [5.84, 6.38, 3.96], [0.55, 3.96, 6.15], [9.6, 6.05, 7.59], [7.48, 6.54, 6.31], [4.65, 2.84, 0.37], [0.53, 4.31, 1.93], [3.17, 0.96, 5.09], [8.92, 2.48, 5.13], [6.59, 2.77, 8.47], [7.7, 4.91, 4.47], [2.92, 7.66, 7.41], [5.02, 9.41, 1.55], [2.46, 2.76, 7.6], [1.87, 4.89, 4.12], [0.82, 0.43, 1.77], [7.83, 6.67, 9.57], [1.86, 8.9, 5.35], [9.64, 8.61, 2.84], [3.24, 1.09, 2.07], [9.98, 2.68, 0.02], [6.54, 8.51, 5.25], [9.46, 2.09, 7.7], [1.95, 6.24, 2.0], [4.47, 1.6, 8.45], [3.32, 6.89, 4.4], [6.11, 8.65, 7.68], [9.72, 6.76, 1.3], [0.81, 1.22, 5.87], [0.53, 9.21, 7.3], [5.93, 4.63, 6.12], [5.66, 6.78, 1.32], [2.96, 0.03, 7.29], [7.66, 8.15, 1.44], [4.34, 4.57, 4.41], [2.46, 1.23, 9.85], [3.12, 5.09, 6.33], [3.52, 7.72, 0.7], [8.47, 8.36, 7.46], [5.29, 0.4, 6.56], [7.62, 5.85, 2.26], [4.22, 2.47, 3.59], [8.36, 3.49, 2.74], [8.02, 9.28, 9.53], [1.5, 2.43, 3.53], [4.61, 2.71, 6.26], [5.72, 4.19, 2.29], [3.07, 3.88, 2.09], [2.12, 3.94, 9.79], [8.41, 4.17, 8.98], [9.45, 8.02, 5.38], [6.37, 2.92, 4.28], [8.51, 0.5, 1.36], [3.91, 5.33, 0.38], [4.26, 9.4, 9.18], [9.96, 7.84, 9.3], [1.15, 6.54, 5.83], [6.18, 0.69, 9.94], [8.28, 4.16, 6.67], [5.02, 6.8, 6.42], [1.96, 9.01, 9.19], [1.22, 8.39, 1.09], [6.29, 4.77, 0.04], [5.79, 1.49, 2.05], [7.11, 9.58, 3.06], [7.25, 0.63, 5.1], [2.87, 9.04, 2.94], [9.49, 0.41, 3.95], [4.16, 8.84, 5.67], [0.01, 0.13, 9.7], [5.11, 0.25, 4.0], [4.66, 4.12, 8.36], [7.44, 0.49, 7.58], [1.87, 6.68, 9.65]], "P": [[1.16, 1.01, 8.08], [6.11, 8.43, 10.03], [4.09, 5.83, 2.57], [7.92, 7.45, 3.78], [1.45, 0.27, 3.86], [1.26, 7.55, 3.68], [6.89, 2.33, 6.36], [2.57, 3.14, 5.38], [6.72, 5.37, 8.07], [8.29, 1.34, 9.44], [7.74, 1.52, 3.16], [3.23, 5.68, 8.41], [4.97, 8.32, 3.5], [9.1, 0.05, 6.16], [0.4, 3.91, 8.28], [8.67, 4.54, 0.9], [1.58, 2.48, 1.25], [10.03, 3.99, 4.01]]}}, "density": {"method": "The volume that VASP's r²SCAN gave after the learned potential's quench.", "known_error": "Against 31 measured amorphous metals it was 3% high on average, and its root-mean-square error in a change was 9%.", "g_per_cm3": 8.03}}